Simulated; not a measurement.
{"material": "amorphous Ta₀.₉Sr₀.₁O₂.₃₅ on 4H-SiC", "family": "amorphous insulators on GaN and silicon carbide", "design": {"channel": "4H-SiC", "host": "Ta", "guest": "Sr", "share": 0.1, "nitrogen": 0}, "what": "one periodic stack of amorphous Ta₀.₉Sr₀.₁O₂.₃₅ and 4H-SiC(0001), with two interfaces", "formula": "Sr3Ta26C120H24O80Si120", "method": "Quenched from the melt with the learned potential PET-MAD, and partly relaxed in r²SCAN with the channel's inner planes held. The barriers use this stack's line-up, HSE06 edges for the channel, and dielectric-dependent PBE0 edges for the vibrating glass. The channel is two mirrored halves, whose backs are capped with hydrogen and face each other across a gap.", "check_against_measurements": {"summary": "Barriers for holes were compared with 18 photoemission values from three groups, mostly of simple oxides on GaN. A change of insulator within one group's values was 0.63 eV off, against 1.03 eV for predicting no change, but among the metal oxides alone it was hardly better than predicting no change. Barriers for electrons failed the same check (1.6 eV off, no better than no change), and oxynitrides, the interface's own dipole and the other properties are unchecked.", "properties": {"barrier for holes": {"bar": "missed, with an error in a change of 0.63 eV, where 0.5 was allowed and predicting no change gives 1.03", "least_change_taken_as_resolved": "0.65 eV"}}, "failed": {"barrier for electrons": "an error in a change of 1.63 eV, against a bar of 0.50 and 1.60 for predicting no change"}}, "known_limit": "Against 12 measured cases on GaN and SiC, ten of this method's conduction edges were within about 0.8 eV, as often high as low. MgO's was about 3 eV too low, and that of an oxide of Al and Ti 1.5 eV too high. So a change in the barrier for electrons between insulators was no better than predicting none.", "caveats": ["By our own rule, a cell is partly crystallised if its cations' strongest Bragg peak is over half a perfect crystal's. Glassy ones have 0.15 to 0.4 of it, and some lie between.", "The hybrid's gaps of these glasses can miss those of real films by about 2 eV either way. Silica's is 9.9 eV against a measured 8.9 (Afanas'ev and Stesmans, 2000), and MgO's barriers on GaN are 2.3 eV for holes and 0.1 for electrons, against a measured 1.2 and 2.8 (Supardan and colleagues, 2019)."], "quench_ps": 13.8, "partly_crystallised": false, "strongest_bragg_peak_of_the_cations": 0.321, "barriers_ev": {"electrons": 0.375, "holes": 2.221}, "r2scan_gap_at_one_k_point_ev": 2.713, "largest_force_left_ev_angstrom": 0.308, "structure_from_learned_potential": {"lattice_angstrom": [[9.228, 5.328, 0.0], [-9.228, 5.328, 0.0], [0.0, 0.0, 45.994]], "sites_fractional": [["Si", 0.9995, 0.5053, 0.5943], ["Si", 0.1698, 0.8378, 0.5943], ["Si", 0.007, 0.0041, 0.5938], ["Si", 0.1712, 0.3374, 0.5963], ["Si", 0.3317, 0.6701, 0.596], ["Si", 0.3343, 0.169, 0.5946], ["Si", 0.4973, 0.5006, 0.597], ["Si", 0.6695, 0.8396, 0.5979], ["Si", 0.5015, 0.0061, 0.5957], ["Si", 0.6674, 0.3343, 0.5962], ["Si", 0.8353, 0.6694, 0.5968], ["Si", 0.8389, 0.1767, 0.5972], ["C", 0.1673, 0.6701, 0.5813], ["C", 0.3352, 0.0038, 0.5811], ["C", 0.1703, 0.1722, 0.581], ["C", 0.3347, 0.5049, 0.5823], ["C", 0.5018, 0.837, 0.5836], ["C", 0.5018, 0.3364, 0.5824], ["C", 0.667, 0.6702, 0.5843], ["C", 0.8365, 0.0057, 0.5839], ["C", 0.6705, 0.1698, 0.5821], ["C", 0.8314, 0.5021, 0.582], ["C", 0.0003, 0.8337, 0.5814], ["C", 0.0042, 0.3388, 0.5825], ["Si", 0.1668, 0.667, 0.5407], ["Si", 0.3337, 0.0007, 0.5407], ["Si", 0.1675, 0.1679, 0.5406], ["Si", 0.3334, 0.5007, 0.5413], ["Si", 0.5005, 0.8338, 0.5417], ["Si", 0.5004, 0.334, 0.5413], ["Si", 0.6665, 0.6673, 0.542], ["Si", 0.8333, 0.0011, 0.5418], ["Si", 0.6675, 0.1673, 0.5413], ["Si", 0.8325, 0.5003, 0.5411], ["Si", 0.9997, 0.8328, 0.5408], ["Si", 0.0007, 0.334, 0.5413], ["C", 0.1667, 0.5, 0.5275], ["C", 0.3333, 0.8333, 0.5275], ["C", 0.1667, 1.0, 0.5275], ["C", 0.3333, 0.3333, 0.5275], ["C", 0.5, 0.6667, 0.5275], ["C", 0.5, 0.1667, 0.5275], ["C", 0.6667, 0.5, 0.5275], ["C", 0.8333, 0.8333, 0.5275], ["C", 0.6667, 1.0, 0.5275], ["C", 0.8333, 0.3333, 0.5275], ["C", 0.0, 0.6667, 0.5275], ["C", 0.0, 0.1667, 0.5275], ["Si", 0.1667, 0.5, 0.4863], ["Si", 0.3333, 0.8333, 0.4863], ["Si", 0.1667, 1.0, 0.4863], ["Si", 0.3333, 0.3333, 0.4863], ["Si", 0.5, 0.6667, 0.4863], ["Si", 0.5, 0.1667, 0.4863], ["Si", 0.6667, 0.5, 0.4863], ["Si", 0.8333, 0.8333, 0.4863], ["Si", 0.6667, 1.0, 0.4863], ["Si", 0.8333, 0.3333, 0.4863], ["Si", 0.0, 0.6667, 0.4863], ["Si", 0.0, 0.1667, 0.4863], ["C", 0.1667, 0.6667, 0.4726], ["C", 0.3333, 0.0, 0.4726], ["C", 0.1667, 0.1667, 0.4726], ["C", 0.3333, 0.5, 0.4726], ["C", 0.5, 0.8333, 0.4726], ["C", 0.5, 0.3333, 0.4726], ["C", 0.6667, 0.6667, 0.4726], ["C", 0.8333, 0.0, 0.4726], ["C", 0.6667, 0.1667, 0.4726], ["C", 0.8333, 0.5, 0.4726], ["C", 0.0, 0.8333, 0.4726], ["C", 0.0, 0.3333, 0.4726], ["Si", 0.1667, 0.6667, 0.4316], ["Si", 0.3333, 0.0, 0.4316], ["Si", 0.1667, 0.1667, 0.4316], ["Si", 0.3333, 0.5, 0.4316], ["Si", 0.5, 0.8333, 0.4316], ["Si", 0.5, 0.3333, 0.4316], ["Si", 0.6667, 0.6667, 0.4316], ["Si", 0.8333, 0.0, 0.4316], ["Si", 0.6667, 0.1667, 0.4316], ["Si", 0.8333, 0.5, 0.4316], ["Si", 0.0, 0.8333, 0.4316], ["Si", 0.0, 0.3333, 0.4316], ["C", 1.0, 0.5, 0.418], ["C", 0.1667, 0.8333, 0.418], ["C", 0.0, 0.0, 0.418], ["C", 0.1667, 0.3333, 0.418], ["C", 0.3333, 0.6667, 0.418], ["C", 0.3333, 0.1667, 0.418], ["C", 0.5, 0.5, 0.418], ["C", 0.6667, 0.8333, 0.418], ["C", 0.5, 1.0, 0.418], ["C", 0.6667, 0.3333, 0.418], ["C", 0.8333, 0.6667, 0.418], ["C", 0.8333, 0.1667, 0.418], ["Si", 1.0, 0.5, 0.3768], ["Si", 0.1667, 0.8333, 0.3768], ["Si", 0.0, 0.0, 0.3768], ["Si", 0.1667, 0.3333, 0.3768], ["Si", 0.3333, 0.6667, 0.3768], ["Si", 0.3333, 0.1667, 0.3768], ["Si", 0.5, 0.5, 0.3768], ["Si", 0.6667, 0.8333, 0.3768], ["Si", 0.5, 1.0, 0.3768], ["Si", 0.6667, 0.3333, 0.3768], ["Si", 0.8333, 0.6667, 0.3768], ["Si", 0.8333, 0.1667, 0.3768], ["C", 0.1667, 0.6667, 0.3631], ["C", 0.3333, 0.0, 0.3631], ["C", 0.1667, 0.1667, 0.3631], ["C", 0.3333, 0.5, 0.3631], ["C", 0.5, 0.8333, 0.3631], ["C", 0.5, 0.3333, 0.3631], ["C", 0.6667, 0.6667, 0.3631], ["C", 0.8333, 0.0, 0.3631], ["C", 0.6667, 0.1667, 0.3631], ["C", 0.8333, 0.5, 0.3631], ["C", 0.0, 0.8333, 0.3631], ["C", 0.0, 0.3333, 0.3631], ["H", 0.1667, 0.6667, 0.3399], ["H", 0.3333, 0.0, 0.3399], ["H", 0.1667, 0.1667, 0.3399], ["H", 0.3333, 0.5, 0.3399], ["H", 0.5, 0.8333, 0.3399], ["H", 0.5, 0.3333, 0.3399], ["H", 0.6667, 0.6667, 0.3399], ["H", 0.8333, 0.0, 0.3399], ["H", 0.6667, 0.1667, 0.3399], ["H", 0.8333, 0.5, 0.3399], ["H", 0.0, 0.8333, 0.3399], ["H", 0.0, 0.3333, 0.3399], ["Si", 0.9985, 0.4994, 0.0008], ["Si", 0.1621, 0.8337, 0.9999], ["Si", 0.9974, 0.0039, 0.9996], ["Si", 0.166, 0.3348, 0.9971], ["Si", 0.3346, 0.6732, 0.9978], ["Si", 0.3348, 0.1718, 0.9979], ["Si", 0.4997, 0.5023, 0.0002], ["Si", 0.6665, 0.835, 0.0013], ["Si", 0.4963, 0.9992, 0.9995], ["Si", 0.6637, 0.3328, 0.001], ["Si", 0.8304, 0.6678, 0.002], ["Si", 0.8308, 0.1692, 0.0028], ["C", 0.1657, 0.6678, 0.0129], ["C", 0.33, 0.0003, 0.0125], ["C", 0.1658, 0.168, 0.0127], ["C", 0.3329, 0.5042, 0.0119], ["C", 0.4992, 0.8349, 0.0137], ["C", 0.4997, 0.3361, 0.0141], ["C", 0.6651, 0.668, 0.0144], ["C", 0.8325, 0.0022, 0.0147], ["C", 0.6623, 0.1663, 0.014], ["C", 0.8323, 0.5002, 0.0142], ["C", 0.9978, 0.8362, 0.0136], ["C", 0.9996, 0.3352, 0.0136], ["Si", 0.167, 0.6669, 0.0544], ["Si", 0.3325, 0.0001, 0.0541], ["Si", 0.1667, 0.167, 0.0539], ["Si", 0.3331, 0.5007, 0.0537], ["Si", 0.4994, 0.8333, 0.0546], ["Si", 0.4994, 0.3336, 0.0547], ["Si", 0.666, 0.6666, 0.0552], ["Si", 0.8336, 0.0004, 0.0552], ["Si", 0.6653, 0.1662, 0.055], ["Si", 0.8331, 0.4998, 0.0551], ["Si", 0.0002, 0.8346, 0.0548], ["Si", 0.0007, 0.3339, 0.0547], ["C", 0.1667, 0.5, 0.0683], ["C", 0.3333, 0.8333, 0.0683], ["C", 0.1667, 1.0, 0.0683], ["C", 0.3333, 0.3333, 0.0683], ["C", 0.5, 0.6667, 0.0683], ["C", 0.5, 0.1667, 0.0683], ["C", 0.6667, 0.5, 0.0683], ["C", 0.8333, 0.8333, 0.0683], ["C", 0.6667, 1.0, 0.0683], ["C", 0.8333, 0.3333, 0.0683], ["C", 0.0, 0.6667, 0.0683], ["C", 0.0, 0.1667, 0.0683], ["Si", 0.1667, 0.5, 0.1095], ["Si", 0.3333, 0.8333, 0.1095], ["Si", 0.1667, 1.0, 0.1095], ["Si", 0.3333, 0.3333, 0.1095], ["Si", 0.5, 0.6667, 0.1095], ["Si", 0.5, 0.1667, 0.1095], ["Si", 0.6667, 0.5, 0.1095], ["Si", 0.8333, 0.8333, 0.1095], ["Si", 0.6667, 1.0, 0.1095], ["Si", 0.8333, 0.3333, 0.1095], ["Si", 0.0, 0.6667, 0.1095], ["Si", 0.0, 0.1667, 0.1095], ["C", 0.1667, 0.6667, 0.1232], ["C", 0.3333, 0.0, 0.1232], ["C", 0.1667, 0.1667, 0.1232], ["C", 0.3333, 0.5, 0.1232], ["C", 0.5, 0.8333, 0.1232], ["C", 0.5, 0.3333, 0.1232], ["C", 0.6667, 0.6667, 0.1232], ["C", 0.8333, 0.0, 0.1232], ["C", 0.6667, 0.1667, 0.1232], ["C", 0.8333, 0.5, 0.1232], ["C", 0.0, 0.8333, 0.1232], ["C", 0.0, 0.3333, 0.1232], ["Si", 0.1667, 0.6667, 0.1642], ["Si", 0.3333, 0.0, 0.1642], ["Si", 0.1667, 0.1667, 0.1642], ["Si", 0.3333, 0.5, 0.1642], ["Si", 0.5, 0.8333, 0.1642], ["Si", 0.5, 0.3333, 0.1642], ["Si", 0.6667, 0.6667, 0.1642], ["Si", 0.8333, 0.0, 0.1642], ["Si", 0.6667, 0.1667, 0.1642], ["Si", 0.8333, 0.5, 0.1642], ["Si", 0.0, 0.8333, 0.1642], ["Si", 0.0, 0.3333, 0.1642], ["C", 1.0, 0.5, 0.1778], ["C", 0.1667, 0.8333, 0.1778], ["C", 0.0, 0.0, 0.1778], ["C", 0.1667, 0.3333, 0.1778], ["C", 0.3333, 0.6667, 0.1778], ["C", 0.3333, 0.1667, 0.1778], ["C", 0.5, 0.5, 0.1778], ["C", 0.6667, 0.8333, 0.1778], ["C", 0.5, 1.0, 0.1778], ["C", 0.6667, 0.3333, 0.1778], ["C", 0.8333, 0.6667, 0.1778], ["C", 0.8333, 0.1667, 0.1778], ["Si", 1.0, 0.5, 0.219], ["Si", 0.1667, 0.8333, 0.219], ["Si", 0.0, 0.0, 0.219], ["Si", 0.1667, 0.3333, 0.219], ["Si", 0.3333, 0.6667, 0.219], ["Si", 0.3333, 0.1667, 0.219], ["Si", 0.5, 0.5, 0.219], ["Si", 0.6667, 0.8333, 0.219], ["Si", 0.5, 1.0, 0.219], ["Si", 0.6667, 0.3333, 0.219], ["Si", 0.8333, 0.6667, 0.219], ["Si", 0.8333, 0.1667, 0.219], ["C", 0.1667, 0.6667, 0.2327], ["C", 0.3333, 0.0, 0.2327], ["C", 0.1667, 0.1667, 0.2327], ["C", 0.3333, 0.5, 0.2327], ["C", 0.5, 0.8333, 0.2327], ["C", 0.5, 0.3333, 0.2327], ["C", 0.6667, 0.6667, 0.2327], ["C", 0.8333, 0.0, 0.2327], ["C", 0.6667, 0.1667, 0.2327], ["C", 0.8333, 0.5, 0.2327], ["C", 0.0, 0.8333, 0.2327], ["C", 0.0, 0.3333, 0.2327], ["H", 0.1667, 0.6667, 0.2559], ["H", 0.3333, 0.0, 0.2559], ["H", 0.1667, 0.1667, 0.2559], ["H", 0.3333, 0.5, 0.2559], ["H", 0.5, 0.8333, 0.2559], ["H", 0.5, 0.3333, 0.2559], ["H", 0.6667, 0.6667, 0.2559], ["H", 0.8333, 0.0, 0.2559], ["H", 0.6667, 0.1667, 0.2559], ["H", 0.8333, 0.5, 0.2559], ["H", 0.0, 0.8333, 0.2559], ["H", 0.0, 0.3333, 0.2559], ["O", 0.6713, 0.6534, 0.6804], ["O", 0.992, 0.5076, 0.9641], ["O", 0.6634, 0.3318, 0.965], ["Ta", 0.9795, 0.6517, 0.9438], ["Ta", 0.3307, 0.3567, 0.6611], ["Sr", 0.2784, 0.5984, 0.7974], ["O", 0.3602, 0.7738, 0.7495], ["Ta", 0.777, 0.8838, 0.8354], ["O", 0.8781, 0.2869, 0.8578], ["O", 0.9726, 0.0763, 0.8369], ["O", 0.3985, 0.3213, 0.8467], ["Ta", 0.1785, 0.6777, 0.659], ["O", 0.2919, 0.5465, 0.8492], ["O", 0.9178, 0.8872, 0.6748], ["O", 0.9402, 0.1299, 0.9131], ["O", 0.8565, 0.2088, 0.6327], ["O", 0.8031, 0.1921, 0.753], ["O", 0.5325, 0.7845, 0.6929], ["O", 0.1436, 0.2517, 0.8722], ["O", 0.4745, 0.3396, 0.9113], ["Ta", 0.8545, 0.6657, 0.6746], ["O", 0.3649, 0.9182, 0.9037], ["O", 0.0296, 0.3909, 0.7899], ["O", 0.0682, 0.7696, 0.6752], ["O", 0.751, 0.9835, 0.8679], ["O", 0.6732, 0.1883, 0.678], ["O", 0.3874, 0.3137, 0.7574], ["O", 0.2184, 0.0304, 0.8608], ["O", 0.0722, 0.1913, 0.7505], ["O", 0.4983, 0.0233, 0.6307], ["Ta", 0.0158, 0.3524, 0.7521], ["O", 0.9738, 0.0025, 0.9635], ["O", 0.217, 0.2772, 0.8037], ["Sr", 0.2135, 0.217, 0.9263], ["O", 0.831, 0.6623, 0.9661], ["O", 0.9924, 0.5149, 0.6298], ["Sr", 0.7076, 0.1932, 0.8111], ["O", 0.7835, 0.5456, 0.9178], ["O", 0.3231, 0.0173, 0.6754], ["O", 0.0369, 0.0066, 0.6282], ["O", 0.1317, 0.8108, 0.9638], ["O", 0.4872, 0.544, 0.8001], ["O", 0.6077, 0.6816, 0.8483], ["Ta", 0.6021, 0.4298, 0.9392], ["O", 0.3518, 0.1896, 0.9636], ["Ta", 0.1316, 0.9828, 0.6606], ["O", 0.2378, 0.0134, 0.7503], ["O", 0.4749, 0.3139, 0.6754], ["O", 0.4902, 0.9885, 0.9641], ["O", 0.5188, 0.1267, 0.8501], ["O", 0.1771, 0.8405, 0.6298], ["O", 0.4838, 0.0444, 0.7835], ["O", 0.1564, 0.0249, 0.8045], ["O", 0.8168, 0.4761, 0.6781], ["O", 0.7112, 0.5058, 0.8587], ["Ta", 0.5639, 0.5048, 0.7642], ["O", 0.1865, 0.336, 0.6316], ["O", 0.911, 0.2836, 0.6998], ["Ta", 0.7337, 0.131, 0.7154], ["O", 0.0364, 0.7098, 0.7797], ["O", 0.7012, 0.94, 0.8077], ["Ta", 0.8814, 0.3534, 0.6619], ["O", 0.6762, 0.854, 0.6341], ["Ta", 0.1949, 0.1754, 0.8395], ["Ta", 0.0707, 0.8138, 0.8136], ["O", 0.6802, 0.4415, 0.7425], ["Ta", 0.5636, 0.472, 0.831], ["Ta", 0.7063, 0.8414, 0.6745], ["O", 0.6446, 0.961, 0.9211], ["O", 0.8215, 0.164, 0.9667], ["Ta", 0.884, 0.6477, 0.8776], ["O", 0.9558, 0.4874, 0.7411], ["O", 0.5199, 0.5101, 0.9643], ["Ta", 0.3889, 0.9655, 0.7511], ["O", 0.871, 0.8068, 0.8786], ["O", 0.4566, 0.8465, 0.8549], ["O", 0.2129, 0.4913, 0.7409], ["O", 0.8412, 0.6709, 0.6324], ["O", 0.7557, 0.6603, 0.773], ["O", 0.7779, 0.9928, 0.7043], ["O", 0.5088, 0.6116, 0.7396], ["Ta", 0.4472, 0.8538, 0.9322], ["O", 0.3364, 0.4881, 0.6884], ["O", 0.2837, 0.7298, 0.6927], ["Ta", 0.2095, 0.1649, 0.7694], ["Ta", 0.3686, 0.6378, 0.7176], ["O", 0.0462, 0.6869, 0.9056], ["Ta", 0.8702, 0.6025, 0.7498], ["Ta", 0.8164, 0.0203, 0.9439], ["O", 0.6189, 0.3961, 0.8014], ["Ta", 0.4457, 0.6817, 0.868], ["O", 0.3424, 0.7038, 0.9625], ["O", 0.6652, 0.3207, 0.6317], ["O", 0.0797, 0.4886, 0.6739], ["O", 0.1602, 0.3345, 0.963], ["O", 0.3125, 0.673, 0.6315], ["O", 0.4229, 0.6865, 0.9085], ["Ta", 0.4975, 0.1618, 0.6588], ["O", 0.8923, 0.8122, 0.8185], ["O", 0.4749, 0.4842, 0.6321], ["O", 0.5309, 0.0625, 0.7229], ["O", 0.2624, 0.8571, 0.8253], ["Ta", 0.9277, 0.1624, 0.8713], ["O", 0.006, 0.6762, 0.8456], ["O", 0.1812, 0.1636, 0.6765], ["Ta", 0.3631, 0.9667, 0.8607], ["O", 0.3343, 0.1656, 0.6306], ["O", 0.6784, 0.844, 0.9659], ["O", 0.8948, 0.7074, 0.7174]]}, "structure_after_r2scan": {"lattice_angstrom": [[9.228, 5.328, 0.0], [-9.228, 5.328, 0.0], [0.0, 0.0, 45.994]], "sites_fractional": [["Si", 0.0011, 0.5008, 0.5947], ["Si", 0.1701, 0.8336, 0.5943], ["Si", 0.0069, 0.9995, 0.5944], ["Si", 0.1707, 0.3324, 0.5962], ["Si", 0.333, 0.6665, 0.5956], ["Si", 0.3339, 0.1645, 0.5946], ["Si", 0.4974, 0.4956, 0.5966], ["Si", 0.6695, 0.8343, 0.5977], ["Si", 0.5019, 0.0015, 0.5954], ["Si", 0.6644, 0.3287, 0.5956], ["Si", 0.8364, 0.6645, 0.5964], ["Si", 0.8384, 0.172, 0.5966], ["C", 0.1677, 0.6663, 0.5814], ["C", 0.3354, 0.9999, 0.5811], ["C", 0.1694, 0.1674, 0.5812], ["C", 0.3347, 0.501, 0.5823], ["C", 0.5027, 0.8334, 0.5834], ["C", 0.5004, 0.3323, 0.5819], ["C", 0.6676, 0.6659, 0.5843], ["C", 0.8365, 0.0015, 0.5841], ["C", 0.67, 0.1658, 0.5819], ["C", 0.8321, 0.4972, 0.5824], ["C", 0.0006, 0.8302, 0.5815], ["C", 0.0044, 0.3348, 0.5824], ["Si", 0.1667, 0.6663, 0.5407], ["Si", 0.3337, 0.0001, 0.5407], ["Si", 0.1674, 0.1671, 0.5407], ["Si", 0.3333, 0.5, 0.5413], ["Si", 0.5007, 0.8332, 0.5416], ["Si", 0.4999, 0.3331, 0.5411], ["Si", 0.6666, 0.6664, 0.542], ["Si", 0.8335, 0.0003, 0.5418], ["Si", 0.6674, 0.1665, 0.5411], ["Si", 0.8327, 0.4992, 0.5412], ["Si", 0.9999, 0.8323, 0.5409], ["Si", 0.0009, 0.3335, 0.5413], ["C", 0.1667, 0.5, 0.5275], ["C", 0.3333, 0.8333, 0.5275], ["C", 0.1667, 1.0, 0.5275], ["C", 0.3333, 0.3333, 0.5275], ["C", 0.5, 0.6667, 0.5275], ["C", 0.5, 0.1667, 0.5275], ["C", 0.6667, 0.5, 0.5275], ["C", 0.8333, 0.8333, 0.5275], ["C", 0.6667, 1.0, 0.5275], ["C", 0.8333, 0.3333, 0.5275], ["C", 0.0, 0.6667, 0.5275], ["C", 0.0, 0.1667, 0.5275], ["Si", 0.1667, 0.5, 0.4863], ["Si", 0.3333, 0.8333, 0.4863], ["Si", 0.1667, 1.0, 0.4863], ["Si", 0.3333, 0.3333, 0.4863], ["Si", 0.5, 0.6667, 0.4863], ["Si", 0.5, 0.1667, 0.4863], ["Si", 0.6667, 0.5, 0.4863], ["Si", 0.8333, 0.8333, 0.4863], ["Si", 0.6667, 1.0, 0.4863], ["Si", 0.8333, 0.3333, 0.4863], ["Si", 0.0, 0.6667, 0.4863], ["Si", 0.0, 0.1667, 0.4863], ["C", 0.1667, 0.6667, 0.4726], ["C", 0.3333, 0.0, 0.4726], ["C", 0.1667, 0.1667, 0.4726], ["C", 0.3333, 0.5, 0.4726], ["C", 0.5, 0.8333, 0.4726], ["C", 0.5, 0.3333, 0.4726], ["C", 0.6667, 0.6667, 0.4726], ["C", 0.8333, 0.0, 0.4726], ["C", 0.6667, 0.1667, 0.4726], ["C", 0.8333, 0.5, 0.4726], ["C", 0.0, 0.8333, 0.4726], ["C", 0.0, 0.3333, 0.4726], ["Si", 0.1667, 0.6667, 0.4316], ["Si", 0.3333, 0.0, 0.4316], ["Si", 0.1667, 0.1667, 0.4316], ["Si", 0.3333, 0.5, 0.4316], ["Si", 0.5, 0.8333, 0.4316], ["Si", 0.5, 0.3333, 0.4316], ["Si", 0.6667, 0.6667, 0.4316], ["Si", 0.8333, 0.0, 0.4316], ["Si", 0.6667, 0.1667, 0.4316], ["Si", 0.8333, 0.5, 0.4316], ["Si", 0.0, 0.8333, 0.4316], ["Si", 0.0, 0.3333, 0.4316], ["C", 1.0, 0.5, 0.418], ["C", 0.1667, 0.8333, 0.418], ["C", 0.0, 0.0, 0.418], ["C", 0.1667, 0.3333, 0.418], ["C", 0.3333, 0.6667, 0.418], ["C", 0.3333, 0.1667, 0.418], ["C", 0.5, 0.5, 0.418], ["C", 0.6667, 0.8333, 0.418], ["C", 0.5, 1.0, 0.418], ["C", 0.6667, 0.3333, 0.418], ["C", 0.8333, 0.6667, 0.418], ["C", 0.8333, 0.1667, 0.418], ["Si", 1.0, 0.5, 0.3768], ["Si", 0.1667, 0.8333, 0.3768], ["Si", 0.0, 0.0, 0.3768], ["Si", 0.1667, 0.3333, 0.3768], ["Si", 0.3333, 0.6667, 0.3768], ["Si", 0.3333, 0.1667, 0.3768], ["Si", 0.5, 0.5, 0.3768], ["Si", 0.6667, 0.8333, 0.3768], ["Si", 0.5, 1.0, 0.3768], ["Si", 0.6667, 0.3333, 0.3768], ["Si", 0.8333, 0.6667, 0.3768], ["Si", 0.8333, 0.1667, 0.3768], ["C", 0.1667, 0.6667, 0.3631], ["C", 0.3333, 0.0, 0.3631], ["C", 0.1667, 0.1667, 0.3631], ["C", 0.3333, 0.5, 0.3631], ["C", 0.5, 0.8333, 0.3631], ["C", 0.5, 0.3333, 0.3631], ["C", 0.6667, 0.6667, 0.3631], ["C", 0.8333, 0.0, 0.3631], ["C", 0.6667, 0.1667, 0.3631], ["C", 0.8333, 0.5, 0.3631], ["C", 0.0, 0.8333, 0.3631], ["C", 0.0, 0.3333, 0.3631], ["H", 0.1667, 0.6667, 0.3399], ["H", 0.3333, 0.0, 0.3399], ["H", 0.1667, 0.1667, 0.3399], ["H", 0.3333, 0.5, 0.3399], ["H", 0.5, 0.8333, 0.3399], ["H", 0.5, 0.3333, 0.3399], ["H", 0.6667, 0.6667, 0.3399], ["H", 0.8333, 0.0, 0.3399], ["H", 0.6667, 0.1667, 0.3399], ["H", 0.8333, 0.5, 0.3399], ["H", 0.0, 0.8333, 0.3399], ["H", 0.0, 0.3333, 0.3399], ["Si", 0.9982, 0.4982, 0.0016], ["Si", 0.1625, 0.8327, 0.9999], ["Si", 0.9962, 0.0011, 0.0001], ["Si", 0.1642, 0.3332, 0.998], ["Si", 0.3343, 0.6696, 0.9986], ["Si", 0.3307, 0.1683, 0.9976], ["Si", 0.4988, 0.5014, 0.0009], ["Si", 0.6643, 0.8351, 0.0008], ["Si", 0.4957, 0.997, 0.999], ["Si", 0.6609, 0.3314, 0.0006], ["Si", 0.8301, 0.6659, 0.0012], ["Si", 0.8312, 0.1702, 0.0026], ["C", 0.1658, 0.667, 0.013], ["C", 0.3302, 0.9993, 0.0122], ["C", 0.1639, 0.1661, 0.0129], ["C", 0.3318, 0.5017, 0.0126], ["C", 0.4983, 0.8336, 0.0139], ["C", 0.4973, 0.3338, 0.0139], ["C", 0.666, 0.6689, 0.0138], ["C", 0.831, 0.0016, 0.0144], ["C", 0.6615, 0.1656, 0.0134], ["C", 0.8306, 0.4985, 0.0139], ["C", 0.9971, 0.8338, 0.0133], ["C", 0.9989, 0.3344, 0.0142], ["Si", 0.1672, 0.6669, 0.0545], ["Si", 0.3325, 0.9997, 0.0539], ["Si", 0.1663, 0.1666, 0.054], ["Si", 0.3329, 0.5001, 0.0541], ["Si", 0.4994, 0.8331, 0.0547], ["Si", 0.499, 0.333, 0.0546], ["Si", 0.6665, 0.6671, 0.0549], ["Si", 0.8331, 0.0003, 0.0551], ["Si", 0.665, 0.1661, 0.0548], ["Si", 0.8325, 0.4994, 0.055], ["Si", 0.9999, 0.8338, 0.0547], ["Si", 0.0003, 0.3336, 0.055], ["C", 0.1667, 0.5, 0.0683], ["C", 0.3333, 0.8333, 0.0683], ["C", 0.1667, 1.0, 0.0683], ["C", 0.3333, 0.3333, 0.0683], ["C", 0.5, 0.6667, 0.0683], ["C", 0.5, 0.1667, 0.0683], ["C", 0.6667, 0.5, 0.0683], ["C", 0.8333, 0.8333, 0.0683], ["C", 0.6667, 1.0, 0.0683], ["C", 0.8333, 0.3333, 0.0683], ["C", 0.0, 0.6667, 0.0683], ["C", 0.0, 0.1667, 0.0683], ["Si", 0.1667, 0.5, 0.1095], ["Si", 0.3333, 0.8333, 0.1095], ["Si", 0.1667, 1.0, 0.1095], ["Si", 0.3333, 0.3333, 0.1095], ["Si", 0.5, 0.6667, 0.1095], ["Si", 0.5, 0.1667, 0.1095], ["Si", 0.6667, 0.5, 0.1095], ["Si", 0.8333, 0.8333, 0.1095], ["Si", 0.6667, 1.0, 0.1095], ["Si", 0.8333, 0.3333, 0.1095], ["Si", 0.0, 0.6667, 0.1095], ["Si", 0.0, 0.1667, 0.1095], ["C", 0.1667, 0.6667, 0.1232], ["C", 0.3333, 0.0, 0.1232], ["C", 0.1667, 0.1667, 0.1232], ["C", 0.3333, 0.5, 0.1232], ["C", 0.5, 0.8333, 0.1232], ["C", 0.5, 0.3333, 0.1232], ["C", 0.6667, 0.6667, 0.1232], ["C", 0.8333, 0.0, 0.1232], ["C", 0.6667, 0.1667, 0.1232], ["C", 0.8333, 0.5, 0.1232], ["C", 0.0, 0.8333, 0.1232], ["C", 0.0, 0.3333, 0.1232], ["Si", 0.1667, 0.6667, 0.1642], ["Si", 0.3333, 0.0, 0.1642], ["Si", 0.1667, 0.1667, 0.1642], ["Si", 0.3333, 0.5, 0.1642], ["Si", 0.5, 0.8333, 0.1642], ["Si", 0.5, 0.3333, 0.1642], ["Si", 0.6667, 0.6667, 0.1642], ["Si", 0.8333, 0.0, 0.1642], ["Si", 0.6667, 0.1667, 0.1642], ["Si", 0.8333, 0.5, 0.1642], ["Si", 0.0, 0.8333, 0.1642], ["Si", 0.0, 0.3333, 0.1642], ["C", 1.0, 0.5, 0.1778], ["C", 0.1667, 0.8333, 0.1778], ["C", 0.0, 0.0, 0.1778], ["C", 0.1667, 0.3333, 0.1778], ["C", 0.3333, 0.6667, 0.1778], ["C", 0.3333, 0.1667, 0.1778], ["C", 0.5, 0.5, 0.1778], ["C", 0.6667, 0.8333, 0.1778], ["C", 0.5, 1.0, 0.1778], ["C", 0.6667, 0.3333, 0.1778], ["C", 0.8333, 0.6667, 0.1778], ["C", 0.8333, 0.1667, 0.1778], ["Si", 1.0, 0.5, 0.219], ["Si", 0.1667, 0.8333, 0.219], ["Si", 0.0, 0.0, 0.219], ["Si", 0.1667, 0.3333, 0.219], ["Si", 0.3333, 0.6667, 0.219], ["Si", 0.3333, 0.1667, 0.219], ["Si", 0.5, 0.5, 0.219], ["Si", 0.6667, 0.8333, 0.219], ["Si", 0.5, 1.0, 0.219], ["Si", 0.6667, 0.3333, 0.219], ["Si", 0.8333, 0.6667, 0.219], ["Si", 0.8333, 0.1667, 0.219], ["C", 0.1667, 0.6667, 0.2327], ["C", 0.3333, 0.0, 0.2327], ["C", 0.1667, 0.1667, 0.2327], ["C", 0.3333, 0.5, 0.2327], ["C", 0.5, 0.8333, 0.2327], ["C", 0.5, 0.3333, 0.2327], ["C", 0.6667, 0.6667, 0.2327], ["C", 0.8333, 0.0, 0.2327], ["C", 0.6667, 0.1667, 0.2327], ["C", 0.8333, 0.5, 0.2327], ["C", 0.0, 0.8333, 0.2327], ["C", 0.0, 0.3333, 0.2327], ["H", 0.1667, 0.6667, 0.2559], ["H", 0.3333, 0.0, 0.2559], ["H", 0.1667, 0.1667, 0.2559], ["H", 0.3333, 0.5, 0.2559], ["H", 0.5, 0.8333, 0.2559], ["H", 0.5, 0.3333, 0.2559], ["H", 0.6667, 0.6667, 0.2559], ["H", 0.8333, 0.0, 0.2559], ["H", 0.6667, 0.1667, 0.2559], ["H", 0.8333, 0.5, 0.2559], ["H", 0.0, 0.8333, 0.2559], ["H", 0.0, 0.3333, 0.2559], ["O", 0.6764, 0.6318, 0.6794], ["O", 0.9933, 0.5031, 0.9648], ["O", 0.6554, 0.3337, 0.9642], ["Ta", 0.992, 0.6468, 0.9431], ["Ta", 0.3317, 0.3402, 0.6598], ["Sr", 0.2878, 0.5585, 0.807], ["O", 0.3636, 0.7369, 0.7505], ["Ta", 0.7952, 0.8343, 0.8358], ["O", 0.8942, 0.2341, 0.8536], ["O", 0.9879, 0.023, 0.8372], ["O", 0.4163, 0.2603, 0.8465], ["Ta", 0.1878, 0.6701, 0.6594], ["O", 0.3142, 0.493, 0.8592], ["O", 0.9191, 0.8668, 0.6754], ["O", 0.9576, 0.1299, 0.9132], ["O", 0.8554, 0.2007, 0.6323], ["O", 0.8122, 0.158, 0.7527], ["O", 0.5394, 0.7572, 0.6951], ["O", 0.1567, 0.1931, 0.8727], ["O", 0.504, 0.3945, 0.9104], ["Ta", 0.8602, 0.6482, 0.6737], ["O", 0.381, 0.8743, 0.9026], ["O", 0.0522, 0.3614, 0.7905], ["O", 0.0745, 0.7574, 0.6755], ["O", 0.7697, 0.9298, 0.8699], ["O", 0.6787, 0.1782, 0.6787], ["O", 0.3932, 0.2734, 0.7586], ["O", 0.2292, 0.9641, 0.8578], ["O", 0.0781, 0.1557, 0.7522], ["O", 0.5004, 0.0145, 0.6306], ["Ta", 0.0252, 0.3177, 0.7528], ["O", 0.9681, 0.9909, 0.9642], ["O", 0.2253, 0.2276, 0.8056], ["Sr", 0.2424, 0.2557, 0.9267], ["O", 0.8278, 0.6512, 0.9647], ["O", 0.0032, 0.508, 0.6306], ["Sr", 0.7192, 0.1433, 0.8096], ["O", 0.8071, 0.5469, 0.9172], ["O", 0.3274, 0.0077, 0.6746], ["O", 0.0337, 0.9957, 0.6289], ["O", 0.1331, 0.8092, 0.9637], ["O", 0.4935, 0.4938, 0.8025], ["O", 0.6278, 0.6334, 0.8497], ["Ta", 0.6271, 0.4608, 0.9403], ["O", 0.3375, 0.1773, 0.9633], ["Ta", 0.1361, 0.9714, 0.6602], ["O", 0.2399, 0.9742, 0.7494], ["O", 0.4764, 0.3018, 0.6758], ["O", 0.4941, 0.9821, 0.9634], ["O", 0.5333, 0.067, 0.8492], ["O", 0.1789, 0.8343, 0.6299], ["O", 0.4885, 0.0099, 0.7825], ["O", 0.1712, 0.9784, 0.8038], ["O", 0.8233, 0.4571, 0.6769], ["O", 0.7317, 0.4594, 0.8593], ["Ta", 0.5648, 0.4699, 0.7646], ["O", 0.1841, 0.3269, 0.6315], ["O", 0.9221, 0.2598, 0.6986], ["Ta", 0.7398, 0.1118, 0.7147], ["O", 0.0412, 0.6704, 0.7781], ["O", 0.716, 0.8931, 0.8091], ["Ta", 0.8985, 0.3419, 0.6626], ["O", 0.676, 0.8408, 0.6341], ["Ta", 0.211, 0.1203, 0.8402], ["Ta", 0.0881, 0.769, 0.8127], ["O", 0.6774, 0.4055, 0.742], ["Ta", 0.5796, 0.4221, 0.8322], ["Ta", 0.7083, 0.8195, 0.6738], ["O", 0.6659, 0.9718, 0.9197], ["O", 0.8275, 0.1715, 0.9663], ["Ta", 0.9081, 0.6087, 0.8762], ["O", 0.9481, 0.4419, 0.7429], ["O", 0.5199, 0.5131, 0.9652], ["Ta", 0.3923, 0.9284, 0.7505], ["O", 0.9009, 0.7706, 0.8752], ["O", 0.4675, 0.7826, 0.8544], ["O", 0.2078, 0.4539, 0.7371], ["O", 0.8465, 0.6598, 0.6321], ["O", 0.7572, 0.6246, 0.7727], ["O", 0.7798, 0.9729, 0.7029], ["O", 0.5026, 0.5707, 0.7408], ["Ta", 0.4744, 0.8409, 0.9343], ["O", 0.3411, 0.4721, 0.6872], ["O", 0.2935, 0.7165, 0.6934], ["Ta", 0.2152, 0.1241, 0.7698], ["Ta", 0.3719, 0.6129, 0.7177], ["O", 0.0644, 0.6516, 0.9058], ["Ta", 0.8693, 0.5644, 0.7493], ["Ta", 0.8295, 0.03, 0.9442], ["O", 0.6406, 0.3575, 0.8021], ["Ta", 0.4776, 0.6382, 0.8734], ["O", 0.347, 0.6938, 0.9631], ["O", 0.6498, 0.3087, 0.6309], ["O", 0.0931, 0.4801, 0.6747], ["O", 0.1543, 0.3341, 0.9639], ["O", 0.319, 0.6688, 0.6314], ["O", 0.4779, 0.677, 0.9134], ["Ta", 0.5069, 0.156, 0.6586], ["O", 0.9056, 0.7599, 0.8177], ["O", 0.4753, 0.4739, 0.6317], ["O", 0.5353, 0.0274, 0.7225], ["O", 0.2792, 0.7979, 0.8226], ["Ta", 0.9412, 0.1147, 0.8707], ["O", 0.0267, 0.6262, 0.844], ["O", 0.181, 0.1498, 0.6765], ["Ta", 0.3783, 0.9068, 0.8595], ["O", 0.3324, 0.1583, 0.6308], ["O", 0.6681, 0.849, 0.9648], ["O", 0.8967, 0.6721, 0.7172]]}, "definitions": "The barrier for holes is the channel's valence edge less the insulator's, and that for electrons is the insulator's conduction edge less the channel's. By our own rule, the glass's valence edge passes over one filled level for every 20 anions, which in oxides usually puts it 0.2 to 0.7 eV under the highest, and with nitrogen can put it further. Its conduction edge passes over up to as many empty levels that are spread over fewer than ten atoms.", "run_times": ["r²SCAN and HSE06 on the channel's crystal (8 atoms): 8 s on 16 vCPUs (Intel Xeon).", "melt, quench and vibrations of the glass with PET-MAD, 6 runs (97 atoms): 2,061 to 2,220 s each on 4 vCPUs (AMD EPYC).", "r²SCAN relaxation of the glass in the DFT code, 6 runs (97 atoms): 237 to 556 s each on 16 vCPUs (AMD EPYC, Intel Xeon).", "levels of the glass in the DFT code, once with HSE06 and twice with dielectric-dependent PBE0, 6 runs (97 atoms): 220 to 418 s each on 16 vCPUs (AMD EPYC, Intel Xeon).", "melt and quench of the insulator on the channel with PET-MAD, 10 runs (277 atoms): 1,238 to 3,341 s each on 16 vCPUs (AMD EPYC).", "r²SCAN relaxation of the stack in the DFT code, 10 runs (373 atoms): 263 to 533 s each on 16 vCPUs (AMD EPYC, Intel Xeon)."]}